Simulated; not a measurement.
{"formula": "SrAcTcN4", "space_group": "P2_1/m", "property": "elastic stiffness", "method": {"name": "r²SCAN, from the stresses under strains of about 1% with the atoms relaxed, at 0 K", "program": "dft", "known_error": "In our tests of r²SCAN on semiconductors and insulators without moments, the bulk modulus was typically 6% from the measured one (167 crystals), and the shear modulus 4%, mostly too high (57)."}, "notes": ["The constants are the independent ones, in Voigt's notation, with x along a and y in the plane of a and b.", "The first three moduli are a polycrystal's, as Hill's means of Reuss's and Voigt's bounds, and they give the sound speeds and the Debye temperature. The hydrostatic bulk modulus is a single crystal's, in the limit of zero pressure. The minimum conductivity is Cahill's estimate of what vibrations alone would carry in the same solid fully disordered, at high temperature, and isn't the crystal's.", "An elastically stable crystal can still have unstable vibrations.", "The values leave out spin–orbit coupling.", "The remaining notes are on the crystal's structure and ground state.", "The gap in r²SCAN is typically 20 to 30% too narrow, by our tests."], "caution": "Some of these results are doubtful; see the notes after them.", "structure": {"cell": {"a": 6.101, "b": 5.793, "c": 7.428, "beta": 105.4}, "sites": [["Sr", "2e", 0.2298, 0.25, 0.4473], ["Ac", "2e", 0.2784, 0.25, 0.9611], ["Tc", "2e", 0.7309, 0.25, 0.7882], ["N", "2e", 0.8831, 0.25, 0.0321], ["N", "2e", 0.9399, 0.25, 0.6566], ["N", "4f", 0.4537, 0.5029, 0.254]], "relaxed_in": "r²SCAN", "starting_structure": "a calculated one from the Alexandria database"}, "values": {"bulk_modulus_GPa": 51.1, "shear_modulus_GPa": 15.0, "young_modulus_GPa": 40.9, "poisson_ratio": 0.37, "elastically_stable": true, "elastic_constants_GPa": {"C11": 125, "C12": 38.8, "C13": 64.3, "C22": 90.4, "C23": 37.2, "C33": 74.7, "C44": 18.7, "C55": 27.2, "C66": 12.4, "C15": -23.5, "C25": -6.7, "C35": -30.4, "C46": -12.4}, "density_g_per_cm3": 6.15, "hydrostatic_bulk_modulus_GPa": 38.9, "bulk_modulus_bounds_GPa": [38.9, 63.4], "shear_modulus_bounds_GPa": [8.3, 21.6], "universal_anisotropy_index": 8.7, "bulk_over_shear_modulus": 3.42, "young_moduli_along_x_y_z_GPa": [68.5, 66.7, 22.9], "linear_compressibilities_along_x_y_z_per_TPa": [0.65, 3.98, 21.0], "longitudinal_sound_speed_km_per_s": 3.4, "transverse_sound_speed_km_per_s": 1.56, "mean_sound_speed_km_per_s": 1.76, "debye_temperature_K": 199, "minimum_lattice_thermal_conductivity_W_per_m_K": 0.53}, "ground_state": {"method": "r²SCAN", "program": "dft", "energy_above_hull_meV_per_atom": 0, "magnetic_order": "none"}, "notes_on_the_results": {"notes": ["The crystal is so anisotropic that its polycrystal's moduli are only a rough guide."]}, "run_times": {"this_property": ["r²SCAN relaxation in a fixed cell for the elastic constants, 9 runs (14 atoms, 72 k-points): from 16 s (4 steps) to 45 s (9 steps) on 16 vCPUs (AMD EPYC), summing to 4.8 min."]}}